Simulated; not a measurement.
{"formula": "Rb4ZnSb2", "space_group": "R-3m", "property": "effective masses", "method": {"name": "r²SCAN+rVV10 without spin–orbit coupling or phonons, as the bare bands' conductivity masses, averaged over each edge's carriers at 300 K", "program": "The DFT code and BoltzTraP2 26.3.1", "known_error": "We have no test on bands as narrow as its holes', whose masses depend strongly on the functional, and whose real carriers often hop as small polarons, while in our tests the electrons' masses of 12 semiconductors were 8% off HSE06's."}, "notes": ["A carrier's mass is the harmonic mean over directions.", "The distance to the next band is the least at one k-point, among the states within 0.1 eV of the edge.", "Spin–orbit coupling on its heavy atoms can change the masses markedly.", "Coordinates of k are in the reciprocal axes of the conventional cell.", "The remaining notes are on the crystal's structure and ground state.", "Without spin–orbit coupling, a narrow gap in r²SCAN+rVV10 of a compound of Sb, Te, Hg or Tl can be too wide as well as too narrow."], "caution": "Some of these results are doubtful; see the notes after them.", "structure": {"cell": {"a": 6.184, "c": 29.403}, "sites": [["Rb", "6c", 0, 0, 0.2081], ["Rb", "6c", 0, 0, 0.3755], ["Zn", "3a", 0, 0, 0], ["Sb", "6c", 0, 0, 0.0839]], "relaxed_in": "r²SCAN+rVV10", "starting_structure": "a calculated one, made by putting other elements into a structure from the Materials Project or the Crystallography Open Database and relaxing it with the learned potential PET-OMat"}, "values": {"electron_mass_mₑ": 0.26, "electron_masses_by_direction_mₑ": {"in the ab plane": 0.28, "along c": 0.24}, "electron_density_of_states_mass_mₑ": 0.26, "effective_density_of_conduction_states_at_300_K_per_cm3": 3.3e+18, "conduction_bottom_at": "Γ", "distance_to_the_next_conduction_band_eV": 1.32, "hole_mass_mₑ": 3.1, "hole_masses_by_direction_mₑ": {"in the ab plane": 2.3, "along c": 9.7}, "hole_density_of_states_mass_mₑ": 8.1, "effective_density_of_valence_states_at_300_K_per_cm3": 5.8e+20, "valence_top_at": "zone-boundary point k = (0.5, 0, 0.5)", "distance_to_the_next_valence_band_eV": 0.0}, "ground_state": {"method": "r²SCAN+rVV10", "program": "dft", "energy_above_hull_meV_per_atom": 8, "magnetic_order": "none"}, "notes_on_the_results": {"notes": ["With spin–orbit coupling the valence top is at Γ, so the holes' masses may differ from these.", "The remaining notes are on the crystal's structure and ground state.", "The crystal lies 8 meV per atom above another structure of this formula, one from our own calculations in space group C222_1."]}, "run_times": {"this_property": ["r²SCAN+rVV10 single point with band energies, 2 runs (7 atoms, 32 k-points): 20 s (bands at 28 k-points) and 20 s (bands at 34 k-points) on 4 vCPUs (Intel Xeon).", "r²SCAN+rVV10 single point with band energies, 4 runs (7 atoms, 32 k-points): from 6 s (bands at 176 k-points) to 13 s (bands at 320 k-points) on 16 vCPUs (AMD EPYC), summing to 33 s.", "BoltzTraP2, band interpolation and Boltzmann transport (7 atoms, 3 bands, 370 irreducible k-points): 12 s on 4 vCPUs (AMD EPYC).", "Together these used 12 vCPU-minutes."]}}